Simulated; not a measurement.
{"formula": "BaLaAgTeSe2", "space_group": "Cmcm", "property": "band gap under pressure", "method": {"name": "r²SCAN+rVV10, from cells of slightly less and more volume with the shape and atoms relaxed, at 0 K", "program": "dft", "known_error": "In our tests of r²SCAN on nine mostly stiff crystals without moments, the gap's dE/d ln V was on average 1.0 eV from the measured one and its dE/dP 7 meV per GPa, though a soft crystal's error per GPa can be many times that."}, "notes": ["The slopes leave out spin–orbit coupling, which can change them.", "The remaining notes are on the crystal's structure and ground state.", "r²SCAN+rVV10 puts Cu's and Ag's filled d levels too high, so such a compound's gap is typically 0.6 to 1.1 eV too narrow, and can close.", "With spin–orbit coupling a gap in r²SCAN+rVV10 is usually too narrow, so it needn't be nearer the real one than the gap without."], "caution": "Some of these results are doubtful; see the notes after them.", "structure": {"cell": {"a": 4.412, "b": 14.653, "c": 11.638}, "sites": [["Ag", "4c", 0, 0.4765, 0.25], ["Ba", "4c", 0, 0.7719, 0.25], ["La", "4a", 0, 0, 0], ["Te", "4c", 0, 0.0933, 0.25], ["Se", "8f", 0, 0.3677, 0.0677]], "relaxed_in": "r²SCAN+rVV10", "starting_structure": "a calculated one from the Open Quantum Materials Database"}, "values": {"gap_slope_with_pressure_meV_per_GPa": 4.8, "gap_slope_with_log_volume_eV": -0.17, "least_direct_gap_slope_with_log_volume_eV": -0.82, "hydrostatic_bulk_modulus_GPa": 35.5}, "ground_state": {"method": "r²SCAN+rVV10", "program": "dft", "energy_above_hull_meV_per_atom": 40, "band_gap_eV": 1.58, "band_gap_with_spin_orbit_eV": 1.47, "magnetic_order": "none"}, "notes_on_the_results": {"notes": ["With 2% less and more volume (steps of 0.02 in ln V), and the shape and atoms relaxed, the pressure changes by +0.74 and −0.68 GPa, which is a bulk modulus of 35.5 GPa. Each 1% of volume changes a by 0.19%, b by 0.46% and c by 0.35%.", "The r²SCAN+rVV10 gap changes by +2 meV when squeezed and by −5 meV when stretched, so dE/d ln V is −0.17 eV and dE/dP is 4.8 meV per GPa. The two sides differ, so that slope is rough.", "The least direct gap changes by +15 meV when squeezed and by −18 meV when stretched, so its dE/d ln V is −0.82 eV and its dE/dP is 23.1 meV per GPa.", "In this method a strain lowers the structure's energy, so it is mechanically unstable, and these results are for it with its symmetry kept.", "A slope of under 1 eV in the volume is within the method's error, so even its sign is unsure."]}, "run_times": {"this_property": ["r²SCAN+rVV10 relaxation in a fixed cell, 6 runs (12 atoms, 120 k-points): from 14 s (1 step) to 28 s (5 steps) on 16 vCPUs, summing to 2.0 min.", "r²SCAN+rVV10 single point with band energies, 3 runs (12 atoms, 24 k-points, bands at 54 k-points): 13 to 15 s each on 16 vCPUs, summing to 41 s.", "Together these used 43 vCPU-minutes."]}}